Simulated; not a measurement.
{"formula": "MgSc2S4", "space_group": "Fd-3m", "property": "point defect", "of": {"defect": "Zr on Sc's site"}, "method": {"name": "HSE06 supercell at one k-point, with the atoms held where r²SCAN left them after a search in PBEsol, and corrected for its size", "program": "VASP 6.6.1, with our DFT code for the band gap and the permittivities, and pydefect 0.10.1 for the correction", "known_error": "Twenty donors' levels were 0.13 eV from measured ones on average, but the eight deeper than 0.1 eV were 0.3 off and the worst 1.2."}, "notes": ["Charges from +1 to −1 were calculated, in a supercell of 56 atoms whose images lie 10.7 Å apart. There, at one mean-value k-point, away from Γ, VASP relaxed eight defect structures with PBEsol, and then, with r²SCAN, the best at each charge that the defect held. A relaxation stops, often at its first step in the second functional, once it is predicted to gain under 4 meV more in the first or 8 meV in the second, and that gain is counted. One that runs out of steps may have up to 50 meV left. The size correction (after Kumagai and Oba) uses a static permittivity of 13.9.", "Only the nearest neighbours are listed, so longer bonds may be left out.", "The remaining notes are on the crystal's structure and ground state.", "The gap in r²SCAN is typically 20 to 30% too narrow, by our tests."], "caution": "Some of these results are doubtful; see the notes after them.", "values": {"host_band_gap_eV": 2.63, "stable_charges": [1, 0], "further_charges_may_be_stable": true, "transition_levels": [{"charges": "+1/0", "above_valence_band_eV": null, "below_conduction_band_eV": null}]}, "structure": {"origin_choice": 2, "cell": {"a": 10.663}, "sites": [["Mg", "8a", 0.125, 0.125, 0.125], ["Sc", "16d", 0.5, 0.5, 0.5], ["S", "32e", 0.2577, 0.2577, 0.2577]], "relaxed_in": "r²SCAN", "starting_structure": "a measured one from the Crystallography Open Database"}, "ground_state": {"method": "r²SCAN", "program": "our DFT code", "energy_above_hull_meV_per_atom": 0, "magnetic_order": "none"}, "notes_on_the_results": {"notes": ["VASP then ran HSE06 on three of the defect's structures and on the perfect cell, with the atoms held. Those are the states that were stable in r²SCAN or might become so, and the hybrid hasn't tested any other charge. The valence-band top is the perfect cell's highest level, moved by r²SCAN's step from its k-point to the true top, and the gap of 2.6 eV is HSE06's by our DFT code.", "As the Fermi level rises through the gap, the defect's charge goes from +1 to 0. (+1/0) isn't settled: at a charge of 0, the study in r²SCAN, with self-interaction taken out, traps its electron, and the hybrid binds it less than that study does, and by under 0.6 eV if at all, on a structure from that study. It isn't known whether the defect can turn negative.", "Counting from the valence-band top, the study from r²SCAN's energies, in the same gap, has (+1/0) at 2.27 eV. That study's energy at a charge of 0 isn't plain r²SCAN's, whose self-interaction tends to spread a carrier. The trapped electron's energy is taken from its orbital, as calculated in the same structure without that carrier. Not all of that study's levels are settled.", "At a charge of +1, it has 6 S at 2.57 Å, where Sc had 6 S at 2.59 Å.", "With self-interaction taken out, the study in r²SCAN traps an electron 0.36 eV from the conduction-band bottom, at a charge of 0. Methods can differ by half an eV or more on such a carrier, even on one structure.", "Where Zr has a partly filled d or f shell, its levels are less sure, since its structures and spins are r²SCAN's, and a hybrid too can misplace such a shell. At a charge of −1 the extra electrons spread widely from each of the search's usual starting structures that settled in PBEsol, whose conduction band lies too low. So three distorted starting structures were relaxed again at a k-point where that band lies 0.46 eV higher. None gave a settled structure with those electrons localised in the gap. A DX centre isn't ruled out.", "These further numbers aren't settled. A state at a charge of 0 isn't counted, since a carrier is bound less than in r²SCAN with its self-interaction taken out. If it is counted, then by HSE06's own states, at +1 and 0, (+1/0) lies 0.26 eV below the conduction-band bottom.", "No starting structure put a second electron into the first one's distortion, so a state with two may lie lower than any here, which would deepen its level or add one.", "HSE06 often makes so wide a gap too narrow, by a few tenths of an eV or, in the widest, by over 2 eV, so levels may lie further from one edge or both than is given, and one just inside the true gap may be missed."]}, "run_times": {"this_property": ["Our DFT code, r²SCAN single point (14 atoms, 3×3×3 k-mesh): 5 s on 4 vCPUs (AMD EPYC).", "Our DFT code, HSE06 single point (14 atoms, 3×3×3 k-mesh): 14 s on 16 vCPUs (AMD EPYC).", "Our DFT code, r²SCAN single point with band energies (14 atoms, 4×4×4 k-mesh, bands at 4 k-points): 10 s on 4 vCPUs (AMD EPYC).", "Our DFT code, r²SCAN DFPT Γ-point phonons, permittivity and Born charges with their ground state (14 atoms, 4×4×4 k-mesh, further k-points of its own for the field's response): 40 s on 16 vCPUs (AMD EPYC).", "pydefect, finite-size charge corrections, 13 runs: 2 to 4 s each on 4 vCPUs (AMD EPYC), summing to 33 s.", "Its runs, timed or not, include those on the perfect crystal, and the semilocal search for the defect's structures."]}}